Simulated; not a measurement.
{"stack_from_the_bottom_up": "Re(0001) | Ru(0001)", "subject": "The electrical resistance and the adhesion of a clean, sharp join of two conductors, as at the floor of a via in a chip's wiring.", "series": ["Sharp joins with Re(0001) (what changes is the other conductor, and with it the match of the lattices)", "Sharp joins with Ru(0001) (what changes is the other conductor, and with it the match of the lattices)"], "method": {"structure": "Plane-wave PAW r²SCAN in our DFT code, at 0 K, with a smooth cutoff centred on 450 eV and no spin–orbit coupling. The slab has 40 atoms and 26 Å², with vacuum beyond it and a dipole correction. Its crystals share one plane lattice, at which each bulk was relaxed along the normal. Each lead's outer planes keep that bulk's spacing, and the upper ones move as one block. The rest was relaxed with 28 k-points in the plane and 0.2 eV of Gaussian smearing, without spin.", "search": "The learned potentials PET-MAD-XS and PET-MAD proposed forms, in 360 relaxations and short anneals. Those varied each crystal's translation and twin, and the number of each lead's atoms at its face (by whole formula units), which come from or go to its bulk. 2 of 2 independent searches ended within 0.01 J/m² of PET-MAD's lowest. r²SCAN relaxed 3 forms, and the lowest that kept both leads' crystals whole is given. The faces, their terminations and orientation, and the repeat were chosen, and not searched. The interfaces were kept sharp, so mixing and reaction weren't tried.", "resistance": "Landauer transmission at zero bias between two semi-infinite perfect crystals, from plane-wave PAW DFT in our DFT code, in r²SCAN, PBEsol, LAK (the meta-GGA of Lebeda, Aschebrock and Kümmel) and PBEsol+SOC (with spin–orbit coupling), all on one structure. The junction's potential comes from a slab of 84 atoms, with about 15 Å or more of each crystal, k-points that span 38 Å or more, a Gaussian smearing of 0.1 eV and no search for lower electronic states. Each crystal's potential comes from a bulk run of its own. The plane waves fade out smoothly around 450 eV in r²SCAN, 360 eV in PBEsol, 570 eV in LAK and 360 eV in PBEsol+SOC. The conductance per area, G, is averaged over the electrons' energies at 300 K, with the atoms at rest, and is summed over 202 inequivalent k-points in r²SCAN, on a fixed mesh of 20×20. With G₁ and G₂ the perfect crystals' ballistic conductances, the specific resistance is 1/G − (1/G₁ + 1/G₂)/2, a formula that takes the arriving electrons' directions to be randomised. 1 fΩ m² is 10⁻¹⁵ Ω m².", "adhesion": "The work of adhesion parts two materials. A bare lead is left with a perfect, pure face, for which any atoms come from or go to its bulk. Each half keeps the stack's plane lattice, and was shaken and relaxed by r²SCAN, with no search for reconstructions. The energies are single points with 66 k-points and 0.15 eV of smearing, extrapolated to none, each with a search for lower electronic states, which tries other magnetic orders in r²SCAN only. PBEsol and RPBE use r²SCAN's structures, scaled evenly to their own mean volume of the two leads."}, "checks_and_errors": {"resistance": "This method missed its lab check. On sharp joins of 27 pairs of elemental metals, the main method differed from the resistances measured in cold, mostly sputtered multilayers by a factor of 1.8 on average, with 16 too high, and several off by over threefold. A magnet counted by a quarter of the sum of its two spins' resistances. Without the 4 pairs that mix most in those samples the mean factor was 1.6. Where two pairs' measurements differ by over 75%, it ordered them rightly 83% of the time. Through a layer of h-BN it was many orders of magnitude under the one measurement, whose transferred sheet may not have been in clean contact. We found no usable measurement for a conducting liner, a residue or a compound's join. As a second code, SIESTA with TBtrans repeated 88 of our smaller junctions in PBEsol, on the same structures and by the same formula. Of those, 53 had a liner or residue, and 81 were drawn at random. It gave no result on 2 more. It hadn't finished 2 more. Our DFT code's whole resistance differed from SIESTA's by a median 1.9%, and by at most 17%.", "adhesion": "Works of adhesion missed our lab check, on 12 similar pairs, nearly all with Cu. Clean cells at 0 K differed from the measurements, most of which were made hot, by 99% of their size on average (10 too high).", "our_tests_of_these_stacks": "In 12 stacks, longer leads with refined k-points moved the resistance by under 4%, but by 9% through graphene. In eight, denser k-points moved the work by under 1%. Relaxing 4 Å more of each lead moved the work by up to 3%, and the resistance by up to 4% in six joins and by 5, 9 and 21% through three crystalline films. In 12 joins drawn at random, a search of twice the effort from another seed found a form over 0.01 J/m² lower once, by 0.02 J/m². Another orientation can change both values far more.", "limits": "A real join is often rough, mixed or contaminated. A small repeat has no widely spaced misfit dislocations, and fixes the crystals' orientation and strain."}, "layers_in_r²SCAN": {"lower Re": {"crystal": "hcp", "surface_cells": 4, "principal_strains_in_the_plane_percent": [-1.0, -1.0], "strain_along_the_normal_percent": 0.6}, "upper Ru": {"crystal": "hcp", "surface_cells": 4, "principal_strains_in_the_plane_percent": [1.0, 1.0], "strain_along_the_normal_percent": -0.5, "least_angle_between_its_closest_rows_and_those_of_the_crystal_below_deg": 0}, "atoms_added_to_the_lower_and_the_upper_lead's_perfect_face": [0, 0]}, "resistance": {"by_method": {"r²SCAN": {"specific_resistance_fOhm_m2": 0.445, "conductance_per_fOhm_m2": 0.9357, "perfect_crystal's_ballistic_conductance_per_fOhm_m2": {"lower Re": 1.56, "upper Ru": 1.65}, "percent_of_channels_reflected": {"lower Re": 40.0, "upper Ru": 43.3}, "percent_that_must_reflect_for_want_of_a_channel_at_the_same_wavevector_of_this_cell": {"lower Re": 11.0, "upper Ru": 16.0}, "change_in_the_resistance_on_every_other_k_point_percent": -4.8}, "PBEsol": {"specific_resistance_fOhm_m2": 0.411, "conductance_per_fOhm_m2": 0.9718, "perfect_crystal's_ballistic_conductance_per_fOhm_m2": {"lower Re": 1.59, "upper Ru": 1.64}, "percent_of_channels_reflected": {"lower Re": 39.0, "upper Ru": 40.9}, "percent_that_must_reflect_for_want_of_a_channel_at_the_same_wavevector_of_this_cell": {"lower Re": 11.0, "upper Ru": 14.0}, "change_in_the_resistance_on_every_other_k_point_percent": -5.0}, "LAK": {"specific_resistance_fOhm_m2": 0.519, "conductance_per_fOhm_m2": 0.8713, "perfect_crystal's_ballistic_conductance_per_fOhm_m2": {"lower Re": 1.51, "upper Ru": 1.68}, "percent_of_channels_reflected": {"lower Re": 42.2, "upper Ru": 48.2}, "percent_that_must_reflect_for_want_of_a_channel_at_the_same_wavevector_of_this_cell": {"lower Re": 9.0, "upper Ru": 18.0}, "program's_estimate_of_the_k_sum's_error_in_the_conductance_percent": 0.6}, "PBEsol+SOC": {"specific_resistance_fOhm_m2": 0.698, "conductance_per_fOhm_m2": 0.6891, "perfect_crystal's_ballistic_conductance_per_fOhm_m2": {"lower Re": 1.12, "upper Ru": 1.62}, "percent_of_channels_reflected": {"lower Re": 38.7, "upper Ru": 57.5}, "percent_that_must_reflect_for_want_of_a_channel_at_the_same_wavevector_of_this_cell": {"lower Re": 3.0, "upper Ru": 33.0}, "change_in_the_resistance_on_every_other_k_point_percent": -4.9}}, "range_across_methods_as_percent_of_their_mean": 55.4, "what_it_adds_to_a_via_of_10_by_10_nm_in_r²SCAN_ohm": 4.45, "specific_resistance_if_the_join_scattered_every_electron_at_random_from_r²SCAN's_leads_fOhm_m2": 0.623}, "adhesion": {"lower Re | upper Ru": {"work_of_adhesion_J_m2": {"r²SCAN": 5.93, "PBEsol": 6.31, "RPBE": 5.12}, "work_functions_of_the_parted_faces_in_r²SCAN_eV": {"lower half": 5.06, "upper half": 4.91}}}, "other_low_forms": [{"r²SCAN_energy_over_the_given_form_J_m2": 0.002, "r²SCAN_specific_resistance_fOhm_m2": 0.668, "doubts": ["Some of these results are doubtful; see the notes after them."], "notes_on_the_results": {"doubts": ["In r²SCAN: a crystal's potential in the slab strays from its bulk's by over 0.15 eV somewhere, so the slab may be too short."]}}], "with_copper_for_comparison": {"Re(0001) | Cu(111)": {"specific_resistance_fOhm_m2": {"r²SCAN": 1.43, "PBEsol": 1.38, "LAK": 1.62, "PBEsol+SOC": 1.69}, "work_of_adhesion_J_m2": {"r²SCAN": 3.27, "PBEsol": 3.54, "RPBE": 2.57}}, "Cu(111) | Ru(0001)": {"specific_resistance_fOhm_m2": {"r²SCAN": 1.05, "PBEsol": 1.06, "LAK": 1.04}, "work_of_adhesion_J_m2": {"r²SCAN": 3.33, "PBEsol": 3.56, "RPBE": 2.57}}}, "bonds_and_charges_in_r²SCAN": {"lower Re | upper Ru": {"spacing_of_the_two_first_layers_A": 2.13, "their_ranges_of_heights_A": [0.0, 0.0], "pairs_of_the_two_materials": {"Re-Ru": {"shortest_A": 2.65, "within_3.48_A": {"per_nm2": 46.4, "mean_A": 2.65}}}, "atoms_at_the_interface": {"lower Re": {"Re": {"atoms": 4, "mean_bader_charge_e": 0.1}}, "upper Ru": {"Ru": {"atoms": 4, "mean_bader_charge_e": -0.09}}}}, "the leads' deeper relaxed planes": {"lower Re": {"Re": {"atoms": 8, "mean_bader_charge_e": 0.01}}, "upper Ru": {"Ru": {"atoms": 8, "mean_bader_charge_e": -0.01}}}, "net_bader_charge_e_per_nm2": {"lower Re": 1.7, "upper Ru": -1.7}}, "notes": ["In r²SCAN, PBEsol, LAK and PBEsol+SOC: a crystal's potential in the slab strays from its bulk's by over 0.15 eV somewhere, so the slab may be too short."], "structure": {"about": "The relaxed slab. Its first 8 atoms and its next 8 are perfect crystal, which the lower and the upper lead continue.", "cell_A": [[5.4625, 0.0, 0.0], [-2.7312, 4.7306, 0.0], [0.0, 0.0, 33.0]], "atoms_A": [["Re", 0.0, 0.0, 8.745], ["Re", -1.366, 2.365, 8.745], ["Re", 2.731, 0.0, 8.745], ["Re", 1.366, 2.365, 8.745], ["Re", -1.366, 3.942, 6.5], ["Re", 0.0, 1.577, 6.5], ["Re", 1.366, 3.942, 6.5], ["Re", 2.731, 1.577, 6.5], ["Ru", 2.742, 1.573, 24.019], ["Ru", 0.011, 1.573, 24.019], ["Ru", -1.355, 3.938, 24.019], ["Ru", 1.377, 3.938, 24.019], ["Ru", -1.355, 2.361, 26.138], ["Ru", 1.377, 2.361, 26.138], ["Ru", 2.742, -0.004, 26.138], ["Ru", 0.011, -0.004, 26.138], ["Re", -1.356, 3.937, 15.508], ["Re", 0.01, 1.572, 15.508], ["Re", 1.375, 3.937, 15.508], ["Re", 2.741, 1.572, 15.508], ["Re", 0.007, -0.001, 13.224], ["Re", -1.359, 2.364, 13.224], ["Re", 2.738, -0.001, 13.224], ["Re", 1.372, 2.364, 13.224], ["Re", -1.36, 3.939, 11.027], ["Re", 0.006, 1.574, 11.027], ["Re", 1.371, 3.939, 11.027], ["Re", 2.737, 1.574, 11.027], ["Ru", -1.354, 2.358, 17.637], ["Ru", 1.377, 2.358, 17.637], ["Ru", 0.011, 4.724, 17.637], ["Ru", -2.72, 4.724, 17.637], ["Ru", 2.743, 1.57, 19.786], ["Ru", 0.012, 1.57, 19.786], ["Ru", -1.354, 3.935, 19.786], ["Ru", 1.377, 3.935, 19.786], ["Ru", -1.354, 2.358, 21.915], ["Ru", 1.377, 2.358, 21.915], ["Ru", 0.011, 4.724, 21.915], ["Ru", -2.72, 4.724, 21.915]]}, "run_times": ["r²SCAN relaxation of a bulk crystal, in our DFT code (2 atoms): 6 s on 16 vCPUs (AMD EPYC).", "r²SCAN relaxation of a bulk crystal, in our DFT code (2 atoms): 7 s on 8 vCPUs (AMD EPYC).", "r²SCAN relaxation of the bulk crystals on their common plane lattice, in our DFT code (2 atoms): 12 s on 16 vCPUs (AMD EPYC).", "search for the stack's forms with the learned potentials PET-MAD-XS and PET-MAD, 2 runs (40 atoms): 175 to 184 s each on 16 vCPUs (AMD EPYC).", "r²SCAN relaxation of the stack, in our DFT code, 3 runs (40 atoms): 101 to 255 s each on 16 vCPUs (Intel Xeon).", "r²SCAN single point, in our DFT code, 4 runs (20 to 40 atoms): 177 to 1,266 s each on 16 vCPUs (AMD EPYC, Intel Xeon).", "r²SCAN relaxation of one of the parted halves, in our DFT code, 2 runs (20 atoms): 40 to 53 s each on 16 vCPUs (AMD EPYC 9755, Intel Xeon).", "PBEsol relaxation of a bulk crystal, in our DFT code (2 atoms): 7 s on 16 vCPUs (AMD EPYC).", "PBEsol relaxation of a bulk crystal, in our DFT code (2 atoms): 10 s on 8 vCPUs (AMD EPYC).", "PBEsol single point, in our DFT code, 3 runs (20 to 40 atoms): 72 to 545 s each on 16 vCPUs (AMD EPYC, Intel Xeon).", "RPBE relaxation of a bulk crystal, in our DFT code (2 atoms): 9 s on 16 vCPUs (Intel Xeon).", "RPBE relaxation of a bulk crystal, in our DFT code (2 atoms): 7 s on 8 vCPUs (AMD EPYC).", "RPBE single point, in our DFT code, 3 runs (20 to 40 atoms): 118 to 501 s each on 16 vCPUs (Intel Xeon).", "r²SCAN transmission in our DFT code, 3 runs (84 atoms): 37 to 124 s each on one H100.", "PBEsol transmission in our DFT code (84 atoms): 38 s on one H100.", "LAK transmission in our DFT code, 2 runs (84 atoms): 68 to 183 s each on one H100.", "PBEsol+SOC transmission in our DFT code (84 atoms): 181 s on one H100."]}